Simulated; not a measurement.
{"reaction": "BiCl2(SH) → BiCl2 + SH", "what": "Loss of SH from dichloro(sulfanyl)bismuth as a radical, in the gas", "ligands": {"SH": "sulfanyl"}, "about": "Each species is calculated as one uncharged molecule in vacuum, in its lowest form found, whatever its form in a real solid, liquid or vapour. Molecules are chosen to fill series, and some have never been made.", "series": ["Loss of SH from MCl2(SH) as a radical, in the gas", "Loss of X from BiCl2X as a radical, in the gas", "Loss of SH from Bi(SH)Z2 as a radical, in the gas"], "method": {"program": "The DFT code, in Gaussian basis sets, with all electrons and scalar relativity (X2C).", "structures": "Shapes, conformers and spins were searched with the learned potential OrbMol-v2. The lowest few of each spin were then relaxed in PBE0-D3(BJ), which also gave the harmonic vibrations. That used x2c-TZVPPall on C and H, and the energies' basis on other atoms.", "energies": "Single points on those structures, each with a search for lower electronic states, in x2c-TZVPPall (quadruple zeta from K on) with added diffuse functions, and with no counterpoise correction. Open shells are unrestricted, and so is a singlet where that lowers it. Each species has the spin that is lowest in ωB97M-V, which is the main method. ωB97M(2) is a double hybrid.", "CCSD(T)": "On restricted Hartree–Fock orbitals, in x2c-TZVPPall, plus MP2's change on going to x2c-QZVPPall with added diffuse functions. Hf to Hg instead have cc-pwCVTZ-PP and cc-pwCVQZ-PP, with core potentials. The valence is correlated, with any shells just under it, and the rest is frozen. It isn't extrapolated to a complete basis.", "thermal_terms": "An ideal gas at 1 bar, of rigid rotors with PBE0-D3(BJ)'s unscaled harmonic vibrations. The entropy of modes under about 100 cm⁻¹ is damped by Grimme's formula. Only one conformer counts, so entropies and free energies of floppy molecules are rough. All the methods share these terms, and the spin–orbit shift.", "charges_and_bond_orders": "Intrinsic charges and spin populations come from the DFT code's own form of intrinsic atomic orbitals, and bond orders are Wiberg–Mayer indices in similar orbitals.", "spin_orbit_coupling": "Its shift is that of self-consistent two-component PBE0, in a triple-zeta basis with spin–orbit core potentials on heavy atoms. A light degenerate radical has its first-order lowering instead, and a free F, Cl or Br atom has its hydride's shift plus that lowering (an atom's from the DFT code's built-in PBE atom)."}, "check_against_measurements": "This reaction counts as unchecked, as the check had too few cases like it. On 36 measured main-group bond enthalpies (nearly all to H, halogens or alkyls, and none of them to Ga or In), ωB97M-V is off by a mean of 10 kJ/mol (3.1%), and passes the marks that were set beforehand.", "check_of_the_search": "Of 139 random reactions that were searched again, with 2.5 times the effort and other random starts, 0 of 263 species and 2 of 32 saddles came out over 4 kJ/mol lower. The largest fall in a barrier was 41 kJ/mol (13%). The reaction enthalpies moved by a mean of 0.1 kJ/mol (0.04%). That leaves out 1 whose repeat hadn't ended.", "products_less_reactants": {"enthalpy_at_298_K_kJ_per_mol": {"ωB97M-V": 220.5, "PBE0-D3(BJ)": 227.5, "r²SCAN-D4": 224.6, "ωB97M(2)": 225.3, "CCSD(T)": 220.8}, "agreement": "The 5 values agree on its sign. They span 7 kJ/mol, or 3% of ωB97M-V's.", "its_parts_kJ_per_mol": {"ωB97M-V electronic energy": 246.0, "spin–orbit shift": -20.1, "PBE0-D3(BJ) zero-point energy": -7.7, "heating to 298 K": 2.2}, "PBE0-D3(BJ)_entropy_at_298_K_J_per_mol_K": 142, "ωB97M-V_Gibbs_energy_at_1_bar_kJ_per_mol": {"298 K": 178, "500 K": 148, "700 K": 119}, "D3(BJ)_dispersion's_part_of_PBE0's_value_kJ_per_mol": 9.0}, "the_broken_bond_in_PBE0-D3(BJ)": {"ligand": "SH", "distances_Å": {"Bi–S": 2.497}, "bond_order": 0.98, "relaxed_force_constant_N_per_m": 172, "ligand's_intrinsic_charge_e": -0.23, "ligand's_Bader_charge_e": -0.35, "electronic_energy_to_part_the_unrelaxed_fragments_kJ_per_mol": 253, "their_relaxation_afterwards_kJ_per_mol": {"the rest": -1, "the ligand": 0}}, "ceilings_on_the_rate": {"method": "A rough ceiling, as no path was searched: the equilibrium constant, times the rate at which the two products would rejoin if every collision of hard spheres 5 Å across did so, and at most kT/h. A barrier to rejoining, a change of spin or the need to line up makes the real rate lower, perhaps by powers of ten. It's the forward rate alone, in the high-pressure limit, so a small molecule at a reactor's pressure can be far slower, and a surface far faster. The rates aren't checked against measurements, and an error of 10 kJ/mol changes one 8-fold at 300 °C. The methods share their entropies, whose error can be tenfold too, and isn't in the spread.", "200 °C": {"log10_of_the_rate_per_s": {"ωB97M-V": -6.9, "PBE0-D3(BJ)": -7.7, "r²SCAN-D4": -7.4, "ωB97M(2)": -7.5, "CCSD(T)": -7.0}, "spread_across_methods_in_powers_of_ten": 0.8, "in_ωB97M-V": {"set_by": "the products' parting", "ΔH_kJ_per_mol": 220, "log10_of_the_prefactor_of_exp(−ΔH/RT)_per_s": 17.3}}, "300 °C": {"log10_of_the_rate_per_s": {"ωB97M-V": -2.7, "PBE0-D3(BJ)": -3.3, "r²SCAN-D4": -3.1, "ωB97M(2)": -3.2, "CCSD(T)": -2.7}, "spread_across_methods_in_powers_of_ten": 0.6, "in_ωB97M-V": {"set_by": "the products' parting", "ΔH_kJ_per_mol": 219, "log10_of_the_prefactor_of_exp(−ΔH/RT)_per_s": 17.2}}, "400 °C": {"log10_of_the_rate_per_s": {"ωB97M-V": 0.3, "PBE0-D3(BJ)": -0.3, "r²SCAN-D4": -0.1, "ωB97M(2)": -0.1, "CCSD(T)": 0.2}, "spread_across_methods_in_powers_of_ten": 0.5, "in_ωB97M-V": {"set_by": "the products' parting", "ΔH_kJ_per_mol": 218, "log10_of_the_prefactor_of_exp(−ΔH/RT)_per_s": 17.2}}}, "species": [{"species": "BiCl2(SH)", "name": "dichloro(sulfanyl)bismuth", "formula": "HBiCl2S", "spin": "singlet", "starts_relaxed": {"by the learned potential": 24, "by DFT, until clearly higher": 5}, "in_PBE0-D3(BJ)": {"bonds_to_the_centre": [{"ligand": "Cl", "count": 2, "distances_Å": {"Bi–Cl": 2.435}, "bond_order": 0.82, "relaxed_force_constant_N_per_m": 190, "ligand's_intrinsic_charge_e": -0.4}, {"ligand": "SH", "count": 1, "distances_Å": {"Bi–S": 2.497}, "bond_order": 0.98, "relaxed_force_constant_N_per_m": 172, "ligand's_intrinsic_charge_e": -0.23}], "angles_degrees": {"Cl–Bi–Cl": [96], "Cl–Bi–S": [98]}, "centre's_charge_e": {"intrinsic": 1.02, "Bader": 1.42}, "dipole_moment_D": 2.97, "highest_filled_level_eV": -7.84, "orbital_gap_eV": 5.58, "zero_point_energy_kJ_per_mol": 28.5, "entropy_at_298_K_J_per_mol_K": 372, "strongest_harmonic_infrared_bands_[cm⁻¹,km/mol]": [[146, 14], [320, 109], [344, 21], [651, 8], [2704, 7]], "atoms_Å": "Bi 0.000 0.000 0.000; Cl 1.085 0.587 -2.099; Cl 0.821 1.926 1.240; S 1.689 -1.652 0.807; H 2.700 -0.791 0.601"}}, {"species": "BiCl2", "name": "bismuth dichloride", "formula": "BiCl2", "spin": "doublet", "⟨S²⟩_in_ωB97M-V": 0.753, "starts_relaxed": {"by the learned potential": 8, "by DFT, until clearly higher": 3}, "in_PBE0-D3(BJ)": {"bonds_to_the_centre": [{"ligand": "Cl", "count": 2, "distances_Å": {"Bi–Cl": 2.427}, "bond_order": 0.91, "relaxed_force_constant_N_per_m": 201, "ligand's_intrinsic_charge_e": -0.38}], "angles_degrees": {"Cl–Bi–Cl": [99]}, "centre's_charge_e": {"intrinsic": 0.76, "Bader": 1.06}, "centre's_intrinsic_spin_population": 0.92, "dipole_moment_D": 3.56, "highest_filled_level_eV": -6.25, "orbital_gap_eV": 2.89, "zero_point_energy_kJ_per_mol": 4.7, "entropy_at_298_K_J_per_mol_K": 319, "strongest_harmonic_infrared_bands_[cm⁻¹,km/mol]": [[106, 2], [327, 71], [347, 27]], "atoms_Å": "Bi 0.000 0.000 0.000; Cl 1.203 -1.969 0.754; Cl -2.207 -0.580 0.827"}}, {"species": "SH", "name": "sulfanyl radical", "formula": "HS", "smiles": "[SH]", "spin": "doublet", "⟨S²⟩_in_ωB97M-V": 0.753}], "run_times": ["search over shapes, conformers and spins, with the learned potential OrbMol-v2, 3 runs (2 to 5 atoms): 9 to 26 s each on 4 vCPUs (AMD EPYC).", "PBE0-D3(BJ) relaxations and vibrations, in the DFT code, 3 runs (2 to 5 atoms): 5 to 473 s each on 4 vCPUs (AMD EPYC).", "single points in four functionals, with PBE0's charges and bond orders, in the DFT code, 3 runs (2 to 5 atoms): 8 to 83 s each on 4 vCPUs (AMD EPYC).", "PBE0 single points without and with spin–orbit coupling, in the DFT code, 3 runs (2 to 5 atoms): 4 to 20 s each on 4 vCPUs (AMD EPYC).", "CCSD(T) in a triple-zeta basis, and MP2 in a quadruple-zeta one, in the DFT code (5 atoms): 13 s on 16 vCPUs (AMD EPYC).", "CCSD(T) in a triple-zeta basis, and MP2 in a quadruple-zeta one, in the DFT code (3 atoms): 29 s on 8 vCPUs (AMD EPYC).", "CCSD(T) in a triple-zeta basis, and MP2 in a quadruple-zeta one, in the DFT code (2 atoms): 4 s on 4 vCPUs (AMD EPYC).", "PBE0-D3(BJ) single points of the two unrelaxed fragments, in the DFT code (3 atoms): 15 s on 4 vCPUs (AMD EPYC)."]}